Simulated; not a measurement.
{"formula": "BiGa2BO6", "space_group": "C2/c", "property": "Seebeck coefficient against doping and temperature", "of": {"carriers": "electrons"}, "method": {"name": "Boltzmann equation at a constant relaxation time, on HSE06's bands with spin–orbit coupling, as our own script fitted them to its levels and r²SCAN's", "program": "The DFT code and BoltzTraP2 26.3.1", "known_error": "In our only tests with gaps over 1 eV in r²SCAN, on three oxides and TiCoSb, whose gaps reach 2.2 eV, it fell short of all 14 measured coefficients, typically by a third."}, "notes": ["BoltzTraP2 interpolated the bands from 171 k-points that symmetry leaves distinct, and misses further points near the edges by about 1 meV.", "Each mass is that of one parabolic band with as many electrons and the same conductivity or Seebeck coefficient.", "The values without an axis are for grains of all orientations side by side. In so low a symmetry the axes are the conductivity's principal ones, which are found anew at each doping and temperature.", "While one sign of carrier conducts, the coefficient depends on how the relaxation time changes with energy, and not on its length. The second set of values has scattering in proportion to the density of states, which in doped crystals missed measurements by more, nearly always falling short, and sometimes had the wrong sign.", "The highest power factor is sought among the dopings of 10¹⁷ to 10²¹ per cm³ that give the coefficient the carriers' own sign, and leave the Fermi level within 0.5 eV of the gap.", "Doping only moves the Fermi level in the static crystal's bands, which is crude at 10²¹ per cm³. Phonon drag and polarons are left out, and whether the crystal can be so doped or so heated isn't calculated.", "The remaining notes are on the crystal's structure and ground state.", "With spin–orbit coupling a gap in r²SCAN is usually too narrow, so it needn't be nearer the real one than the gap without."], "values": {"net_doping_per_cm3": [1e+18, 1e+19, 1e+20, 1e+21], "seebeck_coefficient_microvolt_per_K": {"300 K": [-655, -457, -260, -84], "600 K": [-723, -525, -327, -134], "900 K": [-755, -556, -358, -159]}, "seebeck_coefficient_with_scattering_by_density_of_states_microvolt_per_K": {"300 K": [-629, -431, -236, -59], "600 K": [-692, -493, -295, -102], "900 K": [-726, -528, -329, -133]}, "seebeck_coefficient_by_axis_microvolt_per_K": {"best conducting": {"300 K": [-646, -448, -251, -71], "600 K": [-703, -504, -306, -107], "900 K": [-728, -530, -331, -175]}, "second": {"300 K": [-658, -460, -264, -91], "600 K": [-734, -536, -338, -148], "900 K": [-769, -571, -372, -128]}, "third": {"300 K": [-679, -481, -284, -102], "600 K": [-751, -552, -354, -158], "900 K": [-779, -581, -382, -181]}}, "conductivity_over_relaxation_time_1e18_per_ohm_m_s": {"300 K": [0.011, 0.11, 1.1, 11], "600 K": [0.01, 0.1, 1.0, 9.9], "900 K": [0.0093, 0.093, 0.92, 8.5]}, "conductivity_over_relaxation_time_by_axis_1e18_per_ohm_m_s": {"best conducting": {"300 K": [0.017, 0.17, 1.7, 15], "600 K": [0.014, 0.14, 1.4, 12], "900 K": [0.011, 0.11, 1.1, 9.7]}, "second": {"300 K": [0.011, 0.11, 1.1, 11], "600 K": [0.011, 0.11, 1.1, 11], "900 K": [0.01, 0.1, 1.0, 9.5]}, "third": {"300 K": [0.0054, 0.054, 0.55, 6.8], "600 K": [0.0063, 0.063, 0.64, 6.8], "900 K": [0.0063, 0.063, 0.64, 6.4]}}, "fermi_level_above_the_conduction_band_bottom_eV": {"300 K": [-0.14, -0.08, -0.01, 0.1], "600 K": [-0.32, -0.2, -0.08, 0.08], "900 K": [-0.53, -0.35, -0.17, 0.04]}, "conductivity_mass_in_electron_masses": {"300 K": [2.6, 2.6, 2.6, 2.6], "600 K": [2.7, 2.7, 2.7, 2.9], "900 K": [3.0, 3.0, 3.1, 3.3]}, "seebeck_mass_in_electron_masses": {"300 K": [3.5, 3.5, 3.4, 2.9], "600 K": [3.0, 3.0, 2.9, 2.6], "900 K": [2.5, 2.5, 2.5, 2.2]}, "highest_power_factor_over_relaxation_time_1e10_W_per_m_K2_s": {"300 K": 9.7, "600 K": 19, "900 K": 22}, "doping_at_that_power_factor_per_cm3": {"300 K": 4e+20, "600 K": 6e+20, "900 K": 7e+20}, "seebeck_coefficient_at_that_power_factor_microvolt_per_K": {"300 K": -154, "600 K": -171, "900 K": -186}, "gap_of_these_bands_eV": 3.91}, "structure": {"cell": {"a": 10.525, "b": 8.685, "c": 6.043, "beta": 118.98}, "sites": [["Bi", "4e", 0, 0.1874, 0.25], ["Ga", "8f", 0.2026, 0.4325, 0.1399], ["B", "4e", 0, 0.8187, 0.25], ["O", "8f", 0.0853, 0.2694, 0.9799], ["O", "8f", 0.0987, 0.0841, 0.6978], ["O", "8f", 0.1662, 0.4106, 0.4136]], "relaxed_in": "r²SCAN", "starting_structure": "a calculated one from the Alexandria database"}, "ground_state": {"method": "r²SCAN", "program": "dft", "energy_above_hull_meV_per_atom": 83, "magnetic_order": "none"}, "notes_on_the_results": {"notes": ["The bands are r²SCAN's, corrected by a fit to HSE06's own levels at 38 k-points. Near the edges the fit misses a point that is left out of it by about 2 meV, on average.", "The bands have a gap of 3.91 eV, against a gap of 3.17 eV in r²SCAN with spin–orbit coupling.", "Within 0.3 eV of their bottom, the conduction bands have minima at the zone-boundary point k = (1, 0, 0) (one valley). Here k is in the reciprocal axes of the conventional cell. Valleys with a barrier of under 15 meV between them count as one.", "The remaining notes are on the crystal's structure and ground state.", "Without spin–orbit coupling, a wide gap in r²SCAN of an oxide of Bi is typically within about 10% of the measured edge of absorption."]}, "run_times": {"this_property": ["r²SCAN+SOC single point with band energies, 4 runs (20 atoms, 45 k-points): from 22 s (bands at 8 k-points) to 59 s (bands at 80 k-points) on 16 vCPUs (Intel Xeon), summing to 2.9 min.", "Gaussian-process model of a hybrid's correction to the bands, 3 runs: 2 s each on 4 vCPUs (AMD EPYC), summing to 6 s.", "HSE06+SOC single point with band energies, 3 runs (20 atoms, 18 k-points, light settings): from 66 s (bands at 9 k-points) to 3.9 min (bands at 12 k-points) on 16 vCPUs, summing to 8.7 min.", "BoltzTraP2, band interpolation and Boltzmann transport (20 atoms, 9 bands, 171 irreducible k-points): 4 s on 4 vCPUs (AMD EPYC).", "BoltzTraP2, band interpolation and search for valleys (20 atoms, 9 bands, 171 irreducible k-points): 2 s on 4 vCPUs (AMD EPYC).", "Together these used 3.1 vCPU-hours."]}}